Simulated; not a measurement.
{"formula": "LaScNi2P2", "space_group": "P-3m1", "property": "orbital make-up of the electronic states", "method": {"name": "r²SCAN, with Löwdin's projections of the states", "program": "our DFT code", "known_error": "In our tests on 61 crystals, our DFT code and VASP agreed within 0.05 eV on a centre and 1 point on a share nine times in ten, but another choice of orbitals often changes a share by 10 to 60% of itself, and typically moves a centre by 0.1 eV, or by 0.3 for an early metal's d and 0.7 for a metal's p."}, "notes": ["Our DFT code projects the states on free atoms' orbitals, made orthogonal by Löwdin's method, and our own script averages over energy, so counts and shares are approximate.", "A shell's centre is the mean energy of the middle 80% of its filled states, over all its element's atoms, and its marks are the means around their 10% and 90% points. Its count includes its share of the bonds, so a formally empty shell has one too.", "Energies are from the Fermi level, and states are counted down to −12 eV, or −17 for La 5d, Sc 3d and P 3p. A shell may have gaps between its marks, so its centre is a mean and needn't be a level. Weight in a distant band can pull a mark far out, and the centre too.", "Densities of states are of both spins, and are converged to about 5%, except beside narrow peaks and in dips. Those at the Fermi level are averaged over about 0.1 eV, so beside a steep edge they take in its tail.", "The rest of the states lies in shells that aren't named, such as most elements' outer s, or in no orbital, as between the atoms. Most metals' empty p shells aren't projected on, so their neighbours' counts and shares take in part of that weight.", "The d shells of La and Sc are wide enough to take in part of the neighbours' states, so their weight in the filled states and at the Fermi level can be too high.", "The f shell of La is empty in the free atom, so its count is mixed in from other states, and its weight in the filled states and at the Fermi level depends much on the projection."], "structure": {"cell": {"a": 3.905, "c": 7.602}, "sites": [["La", "1a", 0, 0, 0], ["Sc", "1b", 0, 0, 0.5], ["Ni", "2d", "1/3", "2/3", 0.2813], ["P", "2d", "1/3", "2/3", 0.7218]], "relaxed_in": "r²SCAN", "starting_structure": "a calculated one from the Alexandria database"}, "values": {"filled_shells": {"La 5d": {"electrons_per_atom": 2.2, "centre_eV": null, "lower_mark_eV": null, "upper_mark_eV": -0.6}, "La 4f": {"electrons_per_atom": 0.2, "centre_eV": -2.05, "lower_mark_eV": -5.4, "upper_mark_eV": -0.5}, "Sc 3d": {"electrons_per_atom": 1.9, "centre_eV": -2.76, "lower_mark_eV": null, "upper_mark_eV": -0.6}, "Ni 3d": {"electrons_per_atom": 8.9, "centre_eV": -2.11, "lower_mark_eV": -4.0, "upper_mark_eV": -0.9}, "P 3p": {"electrons_per_atom": 4.0, "centre_eV": -3.97, "lower_mark_eV": -5.7, "upper_mark_eV": -1.0}}, "states_at_the_fermi_level_per_eV_per_atom": 0.34, "mean_states_per_eV_per_atom_in_ranges_from_the_fermi_level": {"−1.5 to 0 eV": 0.75, "−0.3 to 0 eV": 0.29, "0 to 0.3 eV": 0.42, "0 to 1.5 eV": 0.44}, "shares_at_the_fermi_level_percent": {"La 5d": 32, "Ni 3d": 25, "Sc 3d": 18, "P 3p": 12, "La 4f": 2, "the rest": 11}, "states_at_the_fermi_level_per_eV_per_atom_of_its_element": {"La 5d": 0.65, "La 4f": 0.037, "Sc 3d": 0.37, "Ni 3d": 0.26, "P 3p": 0.12}}, "ground_state": {"method": "r²SCAN", "program": "our DFT code", "energy_above_hull_meV_per_atom": 22, "magnetic_order": "none"}, "notes_on_the_results": {"notes": ["Part of La 5d lies far down, among the s bands, which pull its lower mark down to −8.8 eV, and can pull its centre too, which comes out at −2.94 eV, so neither is given as a value.", "Part of Sc 3d lies far down, among the s bands, which pull its lower mark down to −7.4 eV, so that isn't given as a value.", "Within 1.5 eV of the Fermi level the density of states, per eV and atom and averaged over about 0.1 eV, is highest (1.26) at −1.00 eV. It stays above half of that from −2.68 to −0.58 eV, which reaches beyond those 1.5 eV. Within 1.5 eV of the Fermi level it is lowest (0.13) at +1.40 eV."]}, "run_times": {"this_property": ["Our DFT code, r²SCAN single point with density of states (6 atoms, 605 k-points, 3,249-point k-mesh for the density of states): 12 s on 16 vCPUs (AMD EPYC)."]}}